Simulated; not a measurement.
{"formula": "MgZnTe2", "space_group": "Pmc2_1", "property": "Bader charges", "method": {"name": "r²SCAN+rVV10, with Bader's analysis of the density", "program": "our DFT code", "known_error": "In our tests on over 100 crystals, our DFT code's and VASP's mean charges of an element differed by 0.01 e in the median, and by about 0.3 e at most, in perchlorates, where our DFT code's match a calculation with all the electrons."}, "notes": ["A Bader charge is not an oxidation state: in a salt it's usually smaller, and in an alloy it also counts how the atoms share the space.", "Our own script averages the atoms' charges, and gives any maximum of the density on a bond between two like atoms of a non-metal or metalloid to those atoms.", "The values leave out spin–orbit coupling.", "The remaining notes are on the crystal's structure and ground state.", "The gap in r²SCAN+rVV10 is typically 20 to 30% too narrow, by our tests.", "With spin–orbit coupling a gap in r²SCAN+rVV10 is usually too narrow, so it needn't be nearer the real one than the gap without."], "structure": {"cell": {"a": 4.402, "b": 7.691, "c": 7.265}, "sites": [["Mg", "2a", 0, 0.1698, 0], ["Zn", "2b", 0.5, 0.3372, 0.4986], ["Te", "2a", 0, 0.1757, 0.3836], ["Te", "2b", 0.5, 0.3449, 0.8629]], "relaxed_in": "r²SCAN+rVV10", "starting_structure": "a calculated one from the Alexandria database"}, "values": {"mean_charges_e": {"Mg": 1.6, "Zn": 0.63, "Te": -1.11}, "mean_basin_volumes_Å3": {"Mg": 7.5, "Zn": 17.0, "Te": 49.2}}, "ground_state": {"method": "r²SCAN+rVV10", "program": "our DFT code", "energy_above_hull_meV_per_atom": 21, "magnetic_order": "none"}, "run_times": {"this_property": ["Our DFT code, r²SCAN+rVV10 single point with Bader charges (8 atoms, 160 k-points): 34 s on 4 vCPUs (AMD EPYC)."]}}